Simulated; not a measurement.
{"formula": "La3MgZn", "space_group": "Cmcm", "property": "relaxed structure and formation energy", "method": {"name": "r²SCAN", "program": "dft", "known_error": "On alloys and other crystals with few anions or none in our tests, it missed measured formation enthalpies by 0.05 eV per atom and volumes by 1.5% on average. Its competing phases and elements may have used any of our builds. Put on one zero, their energies agreed within 0.13 meV per atom in nine of ten, but about one magnetic run in fifty ended in another state."}, "notes": ["A learned potential took the relaxation's first steps, and DFT finished it. No distortion of lower symmetry was looked for, except any that an order of spins or orbitals brings, so the crystal may be unstable against one.", "The hull is built from a list of measured and predicted phases of these elements, in the same method. Most of those were relaxed by a learned potential and then loosely by DFT, which in a few left the potential's cell as it was.", "The states at the Fermi level are averaged over about 0.1 eV.", "A label such as La1 counts that element's sites, in the structure's order.", "The formation energy is relative to double hcp La, hcp Mg and hcp Zn.", "Our list of phases has no other structure of this formula, so none was compared."], "caution": "Some of these results are doubtful; see the notes after them.", "values": {"formation_energy_eV_per_atom": -0.151, "energy_above_hull_meV_per_atom": 44, "cohesive_energy_eV_per_atom": 3.15, "band_gap_eV": 0.0, "states_at_fermi_level_per_eV_per_atom": 0.82, "unenhanced_sommerfeld_coefficient_mJ_per_K2_per_mol_of_atoms": 1.92, "density_g_per_cm3": 5.47, "volume_Å3_per_atom": 30.73, "magnetic_order": "antiferromagnetic", "kind_of_order_is_decided_in_this_method": false, "net_moment_μB_per_formula_unit": 0.0, "dimensions_of_bonding": 3, "is_polar": false, "nearest_neighbours_Å": {"La–Mg": 3.31, "La–Zn": 3.32}, "neighbours": {"La1": "2 Mg at 3.32 Å, 2 Zn at 3.33 Å and 9 La at 3.73 to 3.91 Å", "La2": "4 Zn at 3.34 Å, 4 Mg at 3.35 Å and 6 La (1 at 3.71, 1 at 3.73 and 4 at 3.91 Å)", "La3": "2 Mg at 3.31 Å, 2 Zn at 3.32 Å and 9 La at 3.71 to 3.91 Å", "Mg": "8 La (2 at 3.31, 2 at 3.32 and 4 at 3.35 Å)", "Zn": "8 La (2 at 3.32, 2 at 3.33 and 4 at 3.34 Å)"}, "shortest_distances_of_other_pairs_Å": {"Mg–Zn": 3.77}, "lowest_mixture_of_other_formulas": [{"formula": "La2Zn", "space_group": "I4/mmm", "share_of_atoms": 0.6, "formation_energy_eV_per_atom": -0.242, "structure_is_by_analogy": true}, {"formula": "LaMg", "space_group": "Pm-3m", "share_of_atoms": 0.4, "formation_energy_eV_per_atom": -0.125, "structure_is_from": "the Materials Project"}], "energy_above_that_mixture_meV_per_atom": 44}, "structure": {"cell": {"a": 5.527, "b": 20.125, "c": 5.525}, "sites": [["La", "4c", 0, 0.0644, 0.25], ["La", "4c", 0, 0.2498, 0.25], ["La", "4c", 0, 0.4343, 0.25], ["Mg", "4c", 0, 0.8442, 0.25], ["Zn", "4c", 0, 0.6569, 0.25]], "relaxed_in": "r²SCAN", "before_relaxation": {"source": "a calculated one from the Alexandria database", "space_group": "Cmcm", "cell": {"a": 5.501, "b": 20.141, "c": 5.491}, "sites": [["La", "4c", 0, 0.0634, 0.25], ["La", "4c", 0, 0.25, 0.25], ["La", "4c", 0, 0.4349, 0.25], ["Mg", "4c", 0, 0.8447, 0.25], ["Zn", "4c", 0, 0.6561, 0.25]]}}, "notes_on_the_results": {"notes": ["The magnetic order is undecided, since the lowest states are too close to rank with confidence. DFT often gives a metal weak moments that the real one lacks, so this one's may not be real."]}, "run_times": {"relaxation_and_ground_state": ["The learned potential PET-MAD, first guess at the structure, which DFT may not use (10 atoms): 18 s on 4 vCPUs (AMD EPYC).", "r²SCAN single point, 10 runs (10 atoms): from 15 s (100 k-points, light settings) to 2.0 min (100 k-points, spin-polarised, light settings) on 4 vCPUs, summing to 11 min.", "r²SCAN single point, 16 runs (spin-polarised): from 17 s (20 atoms, 50 k-points, light settings) to 66 s (20 atoms, 160 k-points) on 16 vCPUs (AMD EPYC), summing to 8.7 min.", "r²SCAN relaxation, 2 runs (spin-polarised): 44 s (10 atoms, 128 k-points, 6 steps) and 89 s (20 atoms, 160 k-points, 5 steps) on 16 vCPUs (AMD EPYC).", "r²SCAN single point with band energies (20 atoms, 160 k-points, bands at 98 k-points, spin-polarised): 1.9 min on 16 vCPUs (AMD EPYC).", "Together these used 4.2 vCPU-hours."]}}